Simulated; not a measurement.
{"formula": "BP4S3Br3", "space_group": "P2_1/m", "property": "relaxed structure and formation energy", "method": {"name": "r²SCAN+rVV10", "program": "dft", "known_error": "On crystals of molecules or chains in our tests, it missed measured formation enthalpies by 0.07 eV per atom and volumes by 3% on average. Its competing phases and elements may have used any of our builds. Put on one zero, their energies agreed within 0.13 meV per atom in nine of ten, but about one magnetic run in fifty ended in another state."}, "notes": ["A learned potential took the relaxation's first steps, and DFT finished it. No distortion of lower symmetry was looked for, except any that an order of spins or orbitals brings, so the crystal may be unstable against one.", "The hull is built from a list of measured and predicted phases of these elements, in the same method. Most of those were relaxed by a learned potential and then loosely by DFT, which in a few left the potential's cell as it was.", "The cohesive energy is relative to free atoms, and not to free molecules.", "A label such as P1 counts that element's sites, in the structure's order.", "Our list of phases has no other structure of this formula, so none was compared.", "In a crystal of molecules, the gap in r²SCAN+rVV10 was typically 35 to 45% narrower than by G₀W₀ in our tests."], "structure": {"cell": {"a": 6.26, "b": 10.548, "c": 8.838, "beta": 108.37}, "sites": [["B", "2e", 0.1819, 0.25, 0.2813], ["P", "2e", 0.1271, 0.25, 0.8371], ["P", "2e", 0.2481, 0.25, 0.5169], ["P", "4f", 0.4521, 0.1424, 0.8671], ["S", "2e", 0.9634, 0.25, 0.5897], ["S", "4f", 0.4326, 0.0946, 0.6321], ["Br", "2e", 0.4818, 0.25, 0.2418], ["Br", "4f", 0.0095, 0.0914, 0.2015]], "relaxed_in": "r²SCAN+rVV10", "before_relaxation": {"source": "a calculated one from the Materials Project", "space_group": "P2_1/m", "cell": {"a": 6.733, "b": 11.133, "c": 9.044, "beta": 109.44}, "sites": [["B", "2e", 0.1783, 0.25, 0.2789], ["P", "2e", 0.1385, 0.25, 0.829], ["P", "2e", 0.2469, 0.25, 0.5137], ["P", "4f", 0.4427, 0.1477, 0.8605], ["S", "2e", 0.9822, 0.25, 0.5851], ["S", "4f", 0.4219, 0.102, 0.6298], ["Br", "2e", 0.4581, 0.25, 0.2407], ["Br", "4f", 0.0138, 0.0994, 0.2022]]}}, "values": {"formation_energy_eV_per_atom": -0.323, "energy_above_hull_meV_per_atom": 9, "cohesive_energy_eV_per_atom": 3.43, "band_gap_eV": 2.77, "gap_is_direct": false, "least_direct_gap_eV": 2.82, "density_g_per_cm3": 2.82, "volume_Å3_per_atom": 25.17, "magnetic_order": "none", "dimensions_of_bonding": 0, "is_polar": false, "nearest_neighbours_Å": {"B–P": 1.99, "B–Br": 2.0, "P–S": 2.08}, "neighbours": {"B": "1 P at 1.99 Å and 3 Br (2 at 2.00 and 1 at 2.01 Å)", "P1 and P3": "1 S at 2.10 Å and 2 P at 2.27 Å", "P2": "1 B at 1.99 Å and 3 S at 2.08 Å", "S1 and S2": "2 P at 2.08 to 2.10 Å (98° apart)", "Br1 and Br2": "1 B at 2.00 to 2.01 Å"}, "lowest_mixture_of_other_formulas": [{"formula": "PBr3", "space_group": "Pnma", "share_of_atoms": 0.364, "formation_energy_eV_per_atom": -0.396, "structure_is_from": "the Materials Project"}, {"formula": "PS", "space_group": "P2_1/c", "share_of_atoms": 0.364, "formation_energy_eV_per_atom": -0.182, "structure_is_by_analogy": true}, {"formula": "BPS3", "space_group": "R-3", "share_of_atoms": 0.151, "formation_energy_eV_per_atom": -0.403, "structure_is_from": "our own calculations"}, {"formula": "BP", "space_group": "F-43m", "share_of_atoms": 0.121, "formation_energy_eV_per_atom": -0.495, "structure_is_from": "the Materials Project"}], "energy_above_that_mixture_meV_per_atom": 9}, "notes_on_the_results": {"notes": ["Through its 3 Br, B shares no corner. Through their 1 S, P1 and P3 each share a corner with 1 P (P–S–P 98°). Through its 3 S, P2 shares corners with 3 P (P–S–P 98°).", "The strongest bonds, judged by their lengths, form separate BP₄S₃Br₃ groups, and the shortest contact between those is S–S at 3.37 Å.", "The formation energy is relative to α-rhombohedral B, black P (measured enthalpies usually start from red P or else from white P, which lies higher), orthorhombic S₈ and solid Br₂.", "The PS in the mixture lies 24 meV per atom below a measured form, which is in space group C2/c (COD 2106562).", "No moments survive from a start with parallel spins.", "The band gap is indirect, from the zone-boundary point k = (0, 0, 0.5) to a point near k = (0.29, 0, −0.6). At their nearest, the two edges' k-points lie 0.29 Å⁻¹ apart. The least direct gap lies at a point near k = (0.08, 0, −0.53). Here k is in the reciprocal axes of the conventional cell."]}, "run_times": {"relaxation_and_ground_state": ["r²SCAN+rVV10 single point (22 atoms, 20 k-points, spin-polarised): 9 s on 16 vCPUs (AMD EPYC).", "r²SCAN+rVV10 relaxation, 2 runs (22 atoms): 12 s (72 k-points, 2 steps) and 16 s (20 k-points, 9 steps) on 16 vCPUs (AMD EPYC).", "r²SCAN+rVV10 single point with band energies, 3 runs (22 atoms, 20 k-points): from 8 s (bands at 10 k-points) to 14 s (bands at 75 k-points) on 16 vCPUs (AMD EPYC), summing to 32 s.", "Together these used 18 vCPU-minutes."]}}